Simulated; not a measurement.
{"formula": "Na5Cm4Si4O16F", "space_group": "I-4", "property": "altermagnetism and spin splitting", "method": {"name": "r²SCAN", "program": "dft", "known_error": "Its classing of a given order agreed with a second analysis for all 137 antiferromagnets in our tests, and r²SCAN overstated the largest splitting by 40% in the one metal that we set against photoemission (Yang et al., arXiv:2405.12575)."}, "notes": ["These values belong to the calculated collinear order, which may well not be the real one, and another order would have others.", "In the calculated order, spins are opposed in all of the Cm–Cm pairs at 3.66 Å and in none at 4.47 Å. The real crystal's pattern can be another.", "The remaining notes are on the crystal's structure and ground state.", "Nearly all the compounds of Cm from which the hull is built are copies of like elements' compounds, so a missing competing phase is likelier than usual.", "The gap in r²SCAN is typically 20 to 30% too narrow, by our tests.", "With spin–orbit coupling a gap in r²SCAN is usually too narrow, so it needn't be nearer the real one than the gap without.", "r²SCAN can choose the wrong magnetic order, or give one to a crystal that really has none."], "structure": {"cell": {"a": 11.861, "c": 5.48}, "sites": [["Na", "2a", 0, 0, 0], ["Na", "8g", 0.0886, 0.3941, 0.4847], ["Cm", "8g", 0.1169, 0.8161, 0.4781], ["Si", "8g", 0.1019, 0.2476, 0.9901], ["O", "8g", 0.0354, 0.214, 0.7405], ["O", "8g", 0.047, 0.1841, 0.2243], ["O", "8g", 0.1061, 0.3842, 0.0275], ["O", "8g", 0.2026, 0.7687, 0.0561], ["F", "2b", 0, 0, 0.5]], "relaxed_in": "r²SCAN", "starting_structure": "a guess, made by putting other elements into another crystal's structure, with its cell estimated from like compounds, by learned potentials and a fit to DFT's volumes"}, "values": {"is_altermagnet": true, "largest_spin_moment_within_a_sphere_μB": 6.41, "wave_type": "d", "mean_splitting_in_the_top_1_eV_of_filled_states_eV": 0.008, "mean_splitting_in_the_bottom_1_eV_of_empty_states_eV": 0.005, "largest_splitting_in_those_filled_states_eV": 0.056, "is_clearly_below_other_sorts_of_order": false, "best_other_order_less_best_altermagnet_meV_per_magnetic_atom": -0.1}, "ground_state": {"method": "r²SCAN", "program": "dft", "energy_above_hull_meV_per_atom": 0, "magnetic_order": "antiferromagnetic"}, "notes_on_the_results": {"notes": ["It is an altermagnet, of d-wave type. No translation or inversion takes one spin's atoms to the other's, but a fourfold rotoinversion does. So the two spins' bands are split, with a sign that changes across two surfaces through Γ. Of the orders that were searched, the best that isn't an altermagnet lies within 0.5 meV per Cm of it, which is too close to rank. That compares the best order of each sort on the structure and k-points of the search's rougher runs, and so leaves out what each gains by relaxing. An order that alternates from cell to cell is no altermagnet. For each of the 3 distinct ways to double the cell, the one that is most like this order was also run, with no atom moved from this order's own relaxed structure. The lowest of those, which alternates across the (101) planes, lies within 0.5 meV per Cm of it, which is too close to rank. The energy that is given for the best other order counts the lowest of the doubled cells too.", "The splittings leave out spin–orbit coupling, and are between each band and the same band of the other spin at its k-point. A mean splitting is over a mesh of 251 k-points that is skewed to keep off the planes where symmetry allows no splitting. The largest splitting found in the top 1 eV of the filled states is 0.056 eV, between −0.08 and −0.02 eV from the valence top, at a point near k = (0.5, 0.5, 0.2). Bands are paired in order of energy, which understates a splitting where they cross. Here k is in the reciprocal axes of the conventional cell."]}, "run_times": {"this_property": ["r²SCAN single point with band energies (30 atoms, 160 k-points, bands at 125 k-points, spin-polarised): 2.2 min on 16 vCPUs (AMD EPYC).", "r²SCAN single point, 4 runs (spin-polarised): from 61 s (30 atoms, 96 k-points) to 2.3 min (60 atoms, 48 k-points) on 16 vCPUs (AMD EPYC), summing to 6.2 min.", "Together these used 2.2 vCPU-hours."]}}